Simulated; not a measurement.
{"material": "amorphous Si₃₆B₃₅Al₂₉ oxide", "nominal_atomic_percent": {"Al": 10.82, "B": 13.06, "O": 62.69, "Si": 13.43}, "how_its_cells_were_made": "The learned potential PET-MAD-S 1.6 cooled 6 melts of about 100 atoms (starting temperature 4200 to 4400 K) at 120 K/ps, with its pressure corrected to DFT's, to 45% of their starting temperature, and then to 300 K in a few ps. VASP, in r²SCAN+rVV10 without spin, then relaxed each glass's atoms and volume at 0 K. Springs kept the hot anions from pairing. So fast a quench leaves more disorder than a real glass has, and the composition may really crystallise or unmix.", "cell": "Number 6 of 6. One cell's values scatter about the glass's.", "atoms_in_the_cell": {"Al": 10, "B": 14, "O": 64, "Si": 14}, "structure": {"method": "A learned potential's quench, last relaxed in r²SCAN+rVV10 by our DFT code.", "cubic_cell_side_angstrom": 10.982, "positions_angstrom": {"Al": [[4.41, 4.91, 7.57], [2.06, 9.03, 9.65], [8.26, 8.44, 5.32], [3.32, 9.3, 0.99], [0.18, 8.17, 5.08], [0.05, 4.74, 4.53], [3.91, 4.32, 4.39], [6.82, 2.05, 10.05], [8.54, 0.42, 1.27], [5.4, 9.69, 5.26]], "B": [[7.41, 10.04, 3.3], [6.16, 4.55, 5.95], [0.19, 5.53, 9.7], [9.03, 2.72, 0.9], [10.37, 2.19, 5.19], [1.25, 1.12, 6.37], [6.5, 4.21, 3.61], [3.94, 4.69, 0.62], [3.5, 6.87, 8.32], [1.05, 7.92, 1.21], [7.76, 6.82, 7.74], [7.24, 4.53, 8.42], [9.54, 6.87, 3.37], [8.12, 0.13, 8.12]], "O": [[2.5, 0.18, 4.65], [10.27, 6.07, 10.59], [8.67, 7.83, 3.72], [10.87, 8.61, 1.07], [9.67, 0.99, 5.28], [6.33, 4.4, 7.31], [7.31, 4.49, 2.53], [0.66, 2.18, 5.82], [2.77, 5.92, 7.49], [9.9, 1.76, 1.45], [7.48, 10.05, 7.51], [9.98, 3.32, 4.62], [7.87, 2.01, 0.57], [0.96, 4.44, 10.05], [4.83, 4.96, 5.8], [2.96, 8.05, 8.62], [0.78, 0.86, 2.93], [9.61, 6.18, 2.2], [3.35, 10.22, 10.42], [5.48, 1.06, 10.69], [8.03, 7.14, 6.44], [5.38, 8.83, 6.77], [0.38, 9.42, 9.54], [9.44, 0.24, 7.76], [9.38, 3.97, 0.72], [4.81, 8.68, 3.97], [0.7, 10.9, 6.65], [8.09, 5.58, 8.32], [2.96, 5.29, 1.34], [3.5, 3.76, 10.68], [1.42, 2.55, 0.84], [2.66, 10.19, 2.25], [0.89, 4.59, 3.0], [2.62, 1.33, 6.76], [8.21, 0.06, 2.9], [6.99, 4.28, 4.93], [10.5, 6.57, 4.36], [2.07, 8.21, 0.29], [4.66, 8.36, 1.26], [6.73, 9.35, 2.35], [0.78, 4.95, 6.09], [4.21, 0.73, 8.49], [9.8, 9.27, 5.79], [5.63, 9.67, 9.37], [3.94, 3.3, 7.87], [2.99, 5.69, 3.92], [7.08, 3.65, 9.42], [6.11, 6.74, 2.57], [4.93, 0.41, 5.41], [0.79, 9.32, 3.96], [1.03, 7.59, 6.43], [7.54, 0.99, 8.93], [1.32, 7.07, 2.22], [9.13, 10.31, 0.08], [5.27, 4.96, 0.69], [4.68, 6.3, 8.62], [7.1, 7.7, 8.56], [0.34, 6.12, 8.49], [5.22, 3.97, 3.33], [7.18, 9.74, 4.69], [3.45, 2.69, 4.77], [7.68, 5.98, 0.47], [0.61, 0.11, 0.43], [2.03, 2.14, 9.27]], "Si": [[10.66, 9.82, 10.93], [2.04, 5.65, 2.63], [6.32, 9.03, 8.06], [0.54, 1.35, 1.43], [1.66, 10.54, 3.43], [3.23, 1.96, 8.2], [6.51, 5.56, 1.54], [4.74, 10.93, 9.8], [9.22, 5.6, 0.75], [3.57, 1.2, 5.25], [5.53, 8.25, 2.59], [10.08, 10.81, 6.35], [1.96, 3.26, 10.47], [1.16, 6.13, 7.07]]}}, "density": {"method": "The volume that VASP's r²SCAN+rVV10 gave after the learned potential's quench.", "known_error": "It was 4% from the measured density (root mean square) in 45 oxide glasses and dense films.", "g_per_cm3": 2.3}, "thermal_conductivity": {"method": "Calculated by the harmonic theory of Allen and Feldman, in r²SCAN+rVV10 without spin, by our plane-wave PAW DFT code. That relaxed the cell's atoms again at its volume, to 0.003 eV/Å, and found its force constants by perturbation theory, at 500 eV and Γ. They were interpolated to 4×4×4 wavevectors, with the long-ranged forces of the Born charges. A mode's diffusivity sums its couplings to the others by the heat flux, and we gave that sum's delta function a Gaussian's standard deviation of 1.7 meV, which is four spacings of the lower half of the modes. The modes have Bose–Einstein statistics, and the structure is frozen at every temperature. Anharmonicity, the long free paths of sound waves, any electrons' heat and a film's interfaces are left out.", "known_error": "It usually reads low, and it failed its check on films. For about 55 bulk oxide glasses at room temperature, it gave a median 0.8 of the measured value, and 0.65 to 1.1 for eight in ten. About a quarter of those were measured as diffusivities, which we multiplied by our own heat capacities. For 19 oxide and nitride films the median was 0.8 too, but that range was 0.5 to 1.6, and it predicted the changes between one laboratory's films no better than assuming none. In–Zn and In–Ga–Zn oxides read 0.45 to 0.75, and no oxide of Hf or Zr could be checked. Other temperatures are nearly unchecked, and the cold values can be much lower still, as Si₃N₄'s was at 100 K.", "at_300_k_w_per_m_k": 0.782, "along_x_y_and_z_at_300_k_w_per_m_k": [0.696, 0.894, 0.757], "by_temperature_w_per_m_k": {"100 K": 0.387, "150 K": 0.535, "200 K": 0.642, "250 K": 0.722, "300 K": 0.782, "400 K": 0.866, "500 K": 0.92, "600 K": 0.955}}, "dielectric_response": {"method": "Perturbation theory in r²SCAN+rVV10 by our DFT code, on a shifted 2×2×2 mesh, with the ions' part from the harmonic modes at Γ. One soft mode can dominate that part in a cell.", "known_error": "These weren't themselves checked against measurements. In 356 oxide cells both constants were a median 2% above those of a method in VASP, whose static constant erred by about 25% against measured oxides. That one was 1.6 to 1.8 times too high for five of nine films with much La or Zr, and only 0.4 to 0.6 of the four highest measured constants, those of Nb₂O₅, SrTa₂O₆, LaLuO₃ and a bismuth borate.", "electronic_dielectric_constant": 2.3, "static_dielectric_constant": 4.49, "mean_born_charges_e": {"Al": 2.69, "B": 2.19, "O": -1.6, "Si": 3.21}}, "run_times": ["r²SCAN+rVV10 relaxation, perturbation theory with a field and Allen–Feldman sums in our DFT code (102 atoms): 388 s on 16 vCPUs (AMD EPYC)."]}